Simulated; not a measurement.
{"formula": "LiBiCuO3", "space_group": "P-1", "property": "band gap", "method": {"name": "HSE06, without phonons or spin–orbit coupling, but for the values that name the coupling", "program": "dft", "known_error": "In our tests on nine magnetic oxides of copper, HSE06's gap was always wider than the measured one, by 1.4 eV on average."}, "notes": ["Whether the gap is direct is judged in the zone of the magnetic cell, which is twice as large as the crystal's primitive cell and folds its bands.", "Excitations within a partly filled d shell can absorb light far below this gap.", "That is with the moments along c, and is only an estimate, since a magnet's band edges may be other states in the two methods.", "The remaining notes are on the crystal's structure and ground state.", "r²SCAN binds monovalent Cu in oxides too weakly against divalent Cu and the metal, by about 0.1 eV for each Cu atom in our test against measurement. So it makes Cu₂O unstable against CuO and Cu, though the real one is stable.", "r²SCAN can choose the wrong magnetic order, or give one to a crystal that really has none."], "values": {"band_gap_eV": 2.88, "gap_type": "indirect", "least_direct_gap_eV": 3.46, "band_gap_with_spin_orbit_eV": 2.86, "sizes_of_the_largest_moments_within_atomic_spheres_μB": {"Cu": 0.7}}, "structure": {"cell": {"a": 3.841, "b": 6.387, "c": 6.802, "alpha": 104.62, "beta": 90.47, "gamma": 97.6}, "sites": [["Li", "2i", 0.1907, 0.3553, 0.1217], ["Bi", "2i", 0.3753, 0.919, 0.2141], ["Cu", "2i", 0.2377, 0.4299, 0.6149], ["O", "2i", 0.2131, 0.281, 0.8282], ["O", "2i", 0.2606, 0.5604, 0.387], ["O", "2i", 0.2894, 0.8142, 0.8962]], "relaxed_in": "r²SCAN", "starting_structure": "a calculated one from the Alexandria database"}, "ground_state": {"method": "r²SCAN", "program": "dft", "energy_above_hull_meV_per_atom": 54, "band_gap_eV": 1.41, "band_gap_with_spin_orbit_eV": 1.38, "magnetic_order": "antiferromagnetic"}, "notes_on_the_results": {"notes": ["The gap with spin–orbit coupling is HSE06's, less the 0.02 eV that the coupling takes from the gap in r²SCAN on this structure.", "The remaining notes are on the crystal's structure and ground state.", "The crystal's relaxation began in space group P2_1/m with 12 atoms in the primitive cell, and didn't keep that symmetry."]}, "run_times": {"this_property": ["HSE06 single point with band energies (24 atoms, 24 k-points, bands at 9 k-points, spin-polarised): 92 s on 16 vCPUs (Intel Xeon)."]}}